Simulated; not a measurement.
{"property": "capture of carriers at a defect's level", "host": "rutile GeO₂", "formula": "GeO2", "space_group": "P4_2/mnm", "defect": "Ir on a site of Ge", "symbol": "Ir_Ge", "level": "(0/-1)", "series": ["Capture at the levels of Ir_Ge in rutile GeO₂", "Capture at the (0/-1) level of Ir_Ge in rutile GeO₂, alone and with a neighbouring defect", "Capture at the (0/-1) level of defects on a site of Ge in rutile GeO₂", "Capture at the (0/-1) level of Ir on a cation's site, in several hosts"], "method": "Every value is calculated by DFT, and not measured, in our plane-wave PAW DFT code. Each is under its method's name: the screened hybrid HSE06; DD-r²SCAN, which is r²SCAN with a share of 1/ε∞ = 0.249 of unscreened exact exchange; the middle-range hybrid HISS; or plain r²SCAN, whose gap is too narrow. The cell has 144 sites, on r²SCAN's lattice, with one mean-value k-point and smooth cutoffs centred on 510 eV (HSE06 and HISS) and 570 eV (DD-r²SCAN and r²SCAN). Each charge's start came from a search of many sites, shapes and spins in r²SCAN and HSE06. HSE06 relaxed those starts. To find two states that a downhill path joins, one charge's structure is then given the other charge and relaxed. Each method relaxed both states at those spins, and followed each along the line through the minima, with closed shells kept unpolarised. Lower electronic states were searched for at both minima's structures, and not at the other points. The points take a looser SCF tolerance than the default, which moved a test's energy by under 0.2 meV. Where the carrier leaves its orbital on the defect, the difference of the two curves is extended as a straight line. Levels have Kumagai and Oba's correction (Phys. Rev. B 89, 195205), and count from that method's own band edges. The ions beyond the cell are added, as a second vibration that a point charge displaces, to the relaxation energies, Huang–Rhys factors, light, barriers and cross-sections. Cross-sections follow Alkauskas, Yan and Van de Walle (Phys. Rev. B 90, 075202), on each method's anharmonic curves. All take HSE06's electron–phonon coupling with the bands within 26 meV of the edge, uncorrected for the cell's charge, and a point charge's Sommerfeld factor at HSE06's harmonic mean mass. That analysis is by our own code. There is no spin–orbit coupling, dispersion term, vibrational entropy or narrowing of the gap by vibrations.", "lab_check": {"result": "This kind missed most of the marks that were set before it was compared with measurements. Only its levels passed. The figures are HSE06's, mostly for Si, Ge and GaN, and no gate oxide or silicon nitride was checked.", "levels": "Passed in HSE06 and DD-r²SCAN, and missed in the other two. 55 of 57 were found, and missed by 0.13 eV on average (10% of the gap), and by up to 0.67. DD-r²SCAN's missed by 0.13, HISS's by 0.18 and r²SCAN's by 0.28. Differences within a host missed by 0.14 eV, which is 90% of their mean size, though those over 0.2 eV had the right sign in 93% of pairs. The only three in oxides (Ga₂O₃ and ZnO) were all about 0.4 eV too shallow (34 to 71% of their depth). HSE06's gaps of GaN and AlN are 8% too narrow, and the other hybrids' 5 to 16% too wide. Oxides' gaps may be further off.", "relaxation_energies": "Missed. 20 were too large by 0.17 eV on average (53% of the measured mean), as an offset and not a factor, and the other hybrids' were larger still. In GaN about 0.07 eV of that comes from how the measured ones are defined. Changes within a host were good to 28%, and those over 0.1 eV had the right sign in 96% of pairs. Ten phonon energies were 37% too low, largely as they leave out the ions beyond the cell.", "light": "Missed. All 16 energies were too low, by 0.45 eV on average (17%; DD-r²SCAN's missed by 12% and HISS's by 11%) and by up to 1.3 in ZnO, though changes over 0.2 eV within a host all had the right sign. Ten widths in GaN were within 11% on average, but their order was unreliable.", "cross_sections": "Missed badly. 30 of 44 got a value. The 16 that release under three times their relaxation energy were off by a median factor of 10, and by up to 10⁵. The other 14 were off by a median factor of about 6,000, and by up to 10¹⁰ or more, nearly all too low, as were all 7 at attractive centres.", "barriers": "Missed. The cross-sections' own had a value for only 11, which missed by 0.02 eV on average, or as much as their size. Of the 16 classical barriers on the curves, 8 were under 0.1 eV, and the rest were 0.12 to 2.3 eV. So a high barrier or a small cross-section here doesn't show that the real capture is slow."}, "known_error": "A random sample, of 69 levels of 25 defects, was repeated in HSE06 in a cell about twice as large, at one k-point. In gaps over 2 eV the levels moved by 0.3% of the gap on average, the relaxation energies by 1.5% of their mean and the barriers by 5% of theirs. In narrower gaps those were 1.3%, 7% and 27%, the last mostly in a few cases. Cross-sections typically moved under twofold, but at worst by over 10⁵ (in Ge). By the later, fuller set of those repeats, about one in nine distances between the minima, and one in seven Huang–Rhys factors, moved by 10% or more. Searching 26 crossings in all coordinates changed their barriers by about 20% of their mean, and lowered 5 by over 0.1 eV. In a small cell, VASP's HSE06 repeated 172 sums of the two relaxation energies to 0.3% of their mean in the wider gaps, and to 0.5% in the narrower. In one more it ended in another electronic state, and was 55% higher. A barrier that rests on an extended curve is rough. Searching 47 defects again, with three times the random moves, found a state that was over 0.1 eV lower at 5 of their 154 stable charges (3%), all in oxides.", "definitions": "Q is the mass-weighted distance along the straight line from the higher charge's minimum (x = 0) to the lower's (x = 1). A charge's relaxation energy is its energy at the other's structure above its own minimum. Its phonon energy is from the cell's curvature along Q about that minimum, and its Huang–Rhys factor counts the phonons in its relaxation. A barrier on the curves is the least classical energy at which the two states meet, with the carrier at its band's edge. Tunnelling or a crossing off the line can make a real activation energy far lower, and a repulsive centre's field adds to it. Marcus's is (released − λ)²/4λ, for the mean relaxation energy λ, where the two are within twofold. A capture is inverted if it releases more than the final charge's relaxation energy. Light's energies are vertical ones, between the level and that band's edge. They're given where they lie in the gap and both charges keep the carrier on the defect, and don't show that it glows. A width is at half height, for a Gaussian. It takes one vibration along the line for all those in the cell, and so is narrower than they would give wherever soft and stiff ones both take part. A cross-section is for direct capture by many phonons alone, into one final structure, and is the coefficient over √(3kT/m), with the density-of-states mass. It leaves out capture through excited or hydrogen-like states, other vibrations, Auger capture and light, so a real one can be far larger. The carrier is taken to be in its band, though many oxides trap holes by themselves. A host's atom between the sites, with an empty site beside it, has sometimes just swung aside by about 1 Å, with its bonds whole. A small v is a vacancy.", "band_gap_eV": {"HSE06": 3.77, "DD-r²SCAN": 5.0, "HISS": 5.04, "r²SCAN": 2.5}, "level_above_valence_band_eV": {"HSE06": 2.79, "DD-r²SCAN": 3.34, "HISS": 3.3, "r²SCAN": 2.12}, "distance_between_the_minima_u½Å": {"HSE06": 0.8, "DD-r²SCAN": 0.81, "HISS": 0.82, "r²SCAN": 0.77}, "longest_move_of_an_atom_Å": {"HSE06": 0.06, "DD-r²SCAN": 0.06, "HISS": 0.06, "r²SCAN": 0.05}, "part_of_each_relaxation_energy_from_ions_beyond_the_cell_eV": 0.32, "states": [{"charge": 0, "net_spin_μB": 1, "structure_in_HSE06": "One Ir lies on a 6-fold site of Ge, with 6 O at 1.94 to 1.97 Å.", "relaxation_energy_eV": {"HSE06": 0.75, "DD-r²SCAN": 0.78, "HISS": 0.81, "r²SCAN": 0.7}, "phonon_energy_meV": {"HSE06": 75, "DD-r²SCAN": 76, "HISS": 78, "r²SCAN": 72}, "Huang_Rhys_factor": {"HSE06": 9.2, "DD-r²SCAN": 9.6, "HISS": 9.9, "r²SCAN": 8.7}}, {"charge": -1, "net_spin_μB": 0, "structure_in_HSE06": "One Ir lies on a 6-fold site of Ge, with 6 O at 2.00 Å.", "relaxation_energy_eV": {"HSE06": 0.75, "DD-r²SCAN": 0.79, "HISS": 0.82, "r²SCAN": 0.7}, "phonon_energy_meV": {"HSE06": 75, "DD-r²SCAN": 77, "HISS": 78, "r²SCAN": 73}, "Huang_Rhys_factor": {"HSE06": 9.2, "DD-r²SCAN": 9.6, "HISS": 9.9, "r²SCAN": 8.7}}], "electron_capture": {"reaction": "Ir_Ge(0) + e⁻ → Ir_Ge(-1)", "centre": "neutral", "energy_released_eV": {"HSE06": 0.98, "DD-r²SCAN": 1.66, "HISS": 1.74, "r²SCAN": 0.39}, "barrier_on_the_curves_eV": {"HSE06": 0.02, "r²SCAN": 0.03}, "Marcus's_barrier_eV": {"HSE06": 0.02, "DD-r²SCAN": 0.24, "HISS": 0.26, "r²SCAN": 0.03}, "emitted_light_eV": {"HSE06": 0.23, "DD-r²SCAN": 0.87, "HISS": 0.92}, "its_width_at_0_K_eV": {"DD-r²SCAN": 0.6, "HISS": 0.61}, "absorbed_light_that_frees_the_carrier_eV": {"HSE06": 1.73, "DD-r²SCAN": 2.44, "HISS": 2.56, "r²SCAN": 1.08}, "doubts_on_the_cross_section": "The coupling along the line is very weak, as it is where symmetry forbids it, so other vibrations, or a band just past the edge, may carry the capture.", "direct_multiphonon_cross_section_at_300_K_cm²": {"HSE06": 1.9e-23, "DD-r²SCAN": "under 1e-24", "HISS": "under 1e-24", "r²SCAN": 7.2e-24}, "in_HSE06": {"coupling_eV_per_u½Å": 0.0, "coupling_taken_at": "Ir_Ge(-1)", "Sommerfeld_factor_at_300_K": 1.0, "coefficient_at_300_K_cm³_per_s": 4.2e-16, "cross_section_cm²": {"150 K": 2.6e-23, "450 K": 1.5e-23}, "its_activation_energy_near_300_K_eV": -0.01}}, "hole_capture": {"reaction": "Ir_Ge(-1) + h⁺ → Ir_Ge(0)", "centre": "attractive", "energy_released_eV": {"HSE06": 2.79, "DD-r²SCAN": 3.34, "HISS": 3.3, "r²SCAN": 2.12}, "Marcus's_barrier_eV": {"HSE06": 1.39, "DD-r²SCAN": 2.08, "HISS": 1.89, "r²SCAN": 0.73}, "emitted_light_eV": {"HSE06": 2.05, "DD-r²SCAN": 2.56, "HISS": 2.48, "r²SCAN": 1.42}, "its_width_at_0_K_eV": {"HSE06": 0.58, "DD-r²SCAN": 0.6, "HISS": 0.61, "r²SCAN": 0.56}, "absorbed_light_that_frees_the_carrier_eV": {"HSE06": 3.55, "DD-r²SCAN": 4.13, "HISS": 4.11}, "doubts_on_the_cross_section": "In HSE06 the capture releases over three times its relaxation energy, where one vibration gives far too little, and other routes usually take over. An attractive centre often captures much faster through its hydrogen-like states.", "direct_multiphonon_cross_section_at_300_K_cm²": {"HSE06": 4.1e-22, "DD-r²SCAN": "under 1e-24", "HISS": 1.6e-24, "r²SCAN": 1.1e-18}, "in_HSE06": {"coupling_eV_per_u½Å": 0.043, "coupling_taken_at": "Ir_Ge(0)", "Sommerfeld_factor_at_300_K": 14.0, "coefficient_at_300_K_cm³_per_s": 4.2e-15, "cross_section_cm²": {"150 K": 4e-22, "450 K": 1.2e-21}, "its_activation_energy_near_300_K_eV": 0.04}}, "agreement_between_methods": {"the_level_lies": {"in the gap's upper half": "HSE06, DD-r²SCAN, HISS and r²SCAN"}, "the_lower_barrier_on_the_curves_is": {"the electron's": "HSE06, DD-r²SCAN, HISS and r²SCAN"}, "the_electron's_capture_is": {"inverted": "HSE06, DD-r²SCAN and HISS", "not inverted": "r²SCAN"}, "the_hole's_capture_is": {"inverted": "HSE06, DD-r²SCAN, HISS and r²SCAN"}, "range_of_λ_among_the_hybrids_as_percent_of_its_mean": 8}, "atoms_in_HSE06": {"orbital_that_takes_the_carrier": "By Löwdin's projections at x = 0.5 and one k-point, which can make like atoms differ, it has 69% on Ir1 (mostly d), 7% on O1 (mostly p) and 7% on O2 (mostly p), and 0% on the half of the atoms that is furthest from the defect.", "bonds_and_near_distances_that_change_most_Å_from_0_to_-1": ["O1–Ir1 1.942 → 1.999", "O2–Ir1 1.942 → 1.999", "O1–Ge3 1.882 → 1.831", "Ge1–O2 1.882 → 1.831", "O1–Ge4 1.882 → 1.831", "O2–Ge2 1.882 → 1.831"], "columns": "atom | place at x = 0, in Å from the defect's middle | move to x = 1, in Å | moments at x = 0 and 1, in μB | Bader charges likewise", "nearest_atoms": ["Ir1 | 0.00 0.00 0.00 | 0.00 0.00 0.00 | 0.69 0.00 | 1.96 1.59", "O1 | 1.37 -1.37 0.00 | 0.04 -0.04 0.00 | 0.08 0.00 | -1.19 -1.24", "O2 | -1.37 1.37 0.00 | -0.04 0.04 0.00 | 0.08 0.00 | -1.19 -1.24", "O3 | -0.87 -0.87 1.53 | -0.01 -0.01 0.03 | 0.03 0.00 | -1.21 -1.25", "O4 | 0.87 0.87 -1.53 | 0.01 0.01 -0.03 | 0.03 0.00 | -1.21 -1.25", "O5 | 0.87 0.87 1.53 | 0.01 0.01 0.03 | 0.03 0.00 | -1.21 -1.25", "O6 | -0.87 -0.87 -1.53 | -0.01 -0.01 -0.03 | 0.03 0.00 | -1.21 -1.25", "Ge1 | -2.22 2.22 -1.45 | 0.00 0.00 0.01 | 0.00 0.00 | 2.63 2.63", "Ge2 | -2.22 2.22 1.45 | 0.00 0.00 -0.01 | 0.00 0.00 | 2.63 2.63", "Ge3 | 2.22 -2.22 -1.45 | 0.00 0.00 0.01 | 0.00 0.00 | 2.63 2.63", "Ge4 | 2.22 -2.22 1.45 | 0.00 0.00 -0.01 | 0.00 0.00 | 2.63 2.63"]}, "curves_in_HSE06": {"columns": "x | Q in u½Å | the cell's energy in eV above its own minimum, of Ir_Ge(0) | of Ir_Ge(-1). Brackets mark a point that the curve leaves out, as one charge's electrons are changing their state there or before it, and a dash one that wasn't obtained.", "points": ["-2.46 | -1.96 | 2.603 | (4.853)", "-1.19 | -0.95 | 0.601 | 2.030", "-0.57 | -0.46 | 0.140 | 1.057", "0.00 | 0.00 | 0.000 | 0.429", "0.25 | 0.20 | 0.027 | 0.242", "0.50 | 0.40 | 0.106 | 0.108", "0.75 | 0.60 | 0.239 | 0.027", "1.00 | 0.80 | 0.426 | 0.000", "1.57 | 1.25 | 1.050 | 0.141", "2.17 | 1.73 | 2.015 | 0.603", "2.78 | 2.22 | 3.314 | 1.403", "3.42 | 2.72 | 5.012 | 2.604"]}, "host_crystal": {"primitive_cell_Å": ["0.0000 0.0000 2.8701", "4.4116 0.0000 0.0000", "0.0000 4.4116 0.0000"], "supercell_matrix": [[3, 0, 2], [-3, 2, 0], [-3, 0, 2]], "nearest_image_Å": 12.3, "means_over_directions_in_r²SCAN": {"optical_permittivity": 4.02, "static_permittivity": 13.1, "mean_longitudinal_optical_phonon_meV": 91}, "masses_of_one_band_and_valley_in_HSE06": {"electron": {"density_of_states": 0.27, "harmonic_mean": 0.27}, "hole": {"density_of_states": 1.3, "harmonic_mean": 1.3}}}, "run_times": ["HSE06 relaxation and search for lower electronic states in our DFT code, 3 runs (144 atoms): 20 to 26 s each on one H100.", "HSE06 in our DFT code: both charges' relaxations, the points of both curves, and the searches for lower electronic states (144 atoms): 161 s on one H100.", "HSE06 relaxation of the perfect supercell, and band edges in the primitive cell, in our DFT code (144 atoms): 15 s on one H100.", "HSE06 electron–phonon couplings with the band edges in our DFT code (144 atoms): 108 s on one H100.", "DD-r²SCAN in our DFT code: both charges' relaxations, the points of both curves, and the searches for lower electronic states (144 atoms): 228 s on one H100.", "DD-r²SCAN relaxation of the perfect supercell, and band edges in the primitive cell, in our DFT code (144 atoms): 15 s on one H100.", "HISS in our DFT code: both charges' relaxations, the points of both curves, and the searches for lower electronic states (144 atoms): 213 s on one H100.", "HISS relaxation of the perfect supercell, and band edges in the primitive cell, in our DFT code (144 atoms): 26 s on one H100.", "r²SCAN in our DFT code: both charges' relaxations, the points of both curves, and the searches for lower electronic states (144 atoms): 717 s on 32 vCPUs (AMD EPYC 9755).", "r²SCAN relaxation of the perfect supercell, and band edges in the primitive cell, in our DFT code (144 atoms): 18 s on 32 vCPUs (AMD EPYC 9755)."]}